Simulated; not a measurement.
{"formula": "BaAu2BiP", "space_group": "P2_1/m", "property": "orbital make-up of the electronic states", "method": {"name": "r²SCAN+rVV10, with Löwdin's projections of the states", "program": "our DFT code", "known_error": "In our tests on 61 crystals, our DFT code and VASP agreed within 0.05 eV on a centre and 1 point on a share nine times in ten, but another choice of orbitals often changes a share by 10 to 60% of itself, and typically moves a centre by 0.1 eV, or by 0.3 for an early metal's d and 0.7 for a metal's p."}, "notes": ["Our DFT code projects the states on free atoms' orbitals, made orthogonal by Löwdin's method, and our own script averages over energy, so counts and shares are approximate.", "A shell's centre is the mean energy of the middle 80% of its filled states, over all its element's atoms, and its marks are the means around their 10% and 90% points. Its count includes its share of the bonds, so a formally empty shell has one too.", "Energies are from the Fermi level, and states are counted down to −12 eV, or −17 for Ba 5p, Bi 6s, Bi 6p and P 3p. A shell may have gaps between its marks, so its centre is a mean and needn't be a level. Weight in a distant band can pull a mark far out, and the centre too.", "Densities of states are of both spins, and are converged to about 5%, except beside narrow peaks and in dips. Those at the Fermi level are averaged over about 0.1 eV, so beside a steep edge they take in its tail.", "The rest of the states lies in shells that aren't named, such as most elements' outer s, or in no orbital, as between the atoms. Most metals' empty p shells aren't projected on, so their neighbours' counts and shares take in part of that weight.", "The empty d shell of Ba is projected on for the shares, and not for the counts.", "The d shell of Ba is wide enough to take in part of the neighbours' states, so its weight at the Fermi level can be too high.", "These states are calculated without spin–orbit coupling, which would split Au 5d, Ba 5p and Bi 6p."], "caution": "The crystal's structure or ground state is in some doubt; see the notes after the results.", "structure": {"cell": {"a": 5.384, "b": 4.32, "c": 11.142, "beta": 92.5}, "sites": [["Ba", "2e", 0.1456, 0.25, 0.2828], ["Au", "2e", 0.4155, 0.25, 0.8195], ["Au", "2e", 0.6413, 0.25, 0.4577], ["Bi", "2e", 0.7663, 0.25, 1.0121], ["P", "2e", 0.24, 0.25, 0.6195]], "relaxed_in": "r²SCAN+rVV10", "starting_structure": "a calculated one from the Open Quantum Materials Database"}, "values": {"filled_shells": {"Ba 5p": {"electrons_per_atom": 6.0, "centre_eV": -13.82, "lower_mark_eV": -14.0, "upper_mark_eV": -12.9}, "Au 5d": {"electrons_per_atom": 9.7, "centre_eV": -4.83, "lower_mark_eV": -6.4, "upper_mark_eV": -3.5}, "Bi 6s": {"electrons_per_atom": 1.9, "centre_eV": -10.91, "lower_mark_eV": -12.2, "upper_mark_eV": -6.0}, "Bi 6p": {"electrons_per_atom": 3.6, "centre_eV": -2.65, "lower_mark_eV": -6.1, "upper_mark_eV": -0.5}, "P 3p": {"electrons_per_atom": 4.2, "centre_eV": -3.5, "lower_mark_eV": -6.8, "upper_mark_eV": -0.9}}, "states_at_the_fermi_level_per_eV_per_atom": 0.18, "mean_states_per_eV_per_atom_in_ranges_from_the_fermi_level": {"−1.5 to 0 eV": 0.44, "−0.3 to 0 eV": 0.26, "0 to 0.3 eV": 0.17, "0 to 1.5 eV": 0.26}, "shares_at_the_fermi_level_percent": {"Bi 6p": 42, "P 3p": 17, "Au 5d": 14, "Ba 5d": 12, "Bi 6s": 3, "the rest": 11}, "states_at_the_fermi_level_per_eV_per_atom_of_its_element": {"Ba 5d": 0.1, "Au 5d": 0.061, "Bi 6s": 0.03, "Bi 6p": 0.37, "P 3p": 0.15}}, "ground_state": {"method": "r²SCAN+rVV10", "program": "our DFT code", "energy_above_hull_meV_per_atom": 25, "magnetic_order": "none"}, "notes_on_the_results": {"notes": ["Within 1.5 eV of the Fermi level the density of states, per eV and atom and averaged over about 0.1 eV, is highest (0.71) at −1.05 eV. It stays above half of that from −2.68 to −0.68 eV, which reaches beyond those 1.5 eV. Within 1.5 eV of the Fermi level it is lowest (0.16) at +0.80 eV.", "The remaining notes are on the crystal's structure and ground state.", "The crystal's relaxation moved far from the starting structure."]}, "run_times": {"this_property": ["Our DFT code, r²SCAN+rVV10 single point with density of states, 2 runs (10 atoms, 224 k-points, 1,080-point k-mesh for the density of states): 47 to 58 s each on 16 vCPUs (AMD EPYC).", "Of these, the runs added for the analysis of the shells (methods run: r²SCAN+rVV10) used 13 vCPU-minutes.", "Of these, the runs added for the analysis of the Fermi level (methods run: r²SCAN+rVV10) used 15 vCPU-minutes.", "A calculation may also rest on runs that weren't added for it."]}}